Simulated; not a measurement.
{"material": "amorphous SiO₂/largely crystalline HfO₂ with an oxide layer of 50% Dy and 50% Pa", "family": "dipole layers between amorphous silica and largely crystalline hafnia", "design": {"dopant": "Dy", "codopant": "Pa", "share": 50}, "added_cations_1e14_per_cm2": {"Dy": 3.63, "Pa": 3.63}, "method": "Learned potentials made this structure. NEP89 quenched the two films, and PET-MAD relaxed them, and then, with every mass set to 25 u, melted the middle of the stack at 5000 K, held it at 3200 K for 4.5 ps, cooled it to 1400 K in 9 ps and then to 100 K, and relaxed it. r²SCAN in our DFT code at 500 eV (PAW, Γ point, dipole correction) then relaxed it for up to 12 steps, towards 0.12 eV/Å. Atoms tagged 0 stayed where the potentials put them, and those tagged 2 moved as one body. The undoped stacks' and crystalline oxides' values were calculated beforehand in our DFT code, with the same PAW files. A threshold shift is the vacuum step of a blank, which is the same stack with a layer of HfO₂, less this stack's. The learned potential is poor for open 4f shells, so it melted Y in place of Dy, and only the DFT relaxation tells the two apart. There Dy is trivalent, with its 4f electrons held in the core, so their levels are left out of the gap.", "check_against_measurements": "This method missed its check: for six elements, differences between mean shifts were 0.32 V off, where 0.25 was allowed and predicting no change gives 0.44. That supports a large change's direction, and not its size. The other quantities are unchecked. Measured with Dy alone, in other stacks: about −0.25 V from a 1 nm cap, of which an unknown share reached the interface (Van Elshocht et al., Journal of Vacuum Science and Technology B 27, 209, 2009). No measured shift was compared for Pa.", "limits": "There is no silicon channel, gate metal or fixed charge, and the layer was put at the interface by hand. The potentials have no explicit long-range electrostatics. PET-MAD's energies favour large dipoles more than r²SCAN's do, so it probably exaggerates differences between layers. The slab's free faces can set its gap. The melt's height is fixed by an assumed volume for each oxide, which the added thickness mostly repeats.", "note": "This is one small glass. Its step scatters from glass to glass by 0.6 to 1.2 V, depending on the layer, so only the mean of many is a prediction. A state's shares are as our DFT code divides it among the atoms, and another division would give other shares.", "caution": "Some of these results are doubtful; see the notes after them.", "zero_of_the_shifts": "The blank only adds HfO₂ to HfO₂, which should shift nothing, yet its vacuum step lies 0.26 ± 0.05 V from that of the stack with no layer, for an unknown cause. So the zero of these shifts is unsure by about that much, and those from the blank were mostly more negative than the measured ones. This layer's mean shift is negative from the blank and positive from the stack with no layer, so the calculation doesn't show which way it moves a threshold.", "threshold_shift_of_all_cells_V": {"mean": -0.192, "standard_error": 0.068, "cells": 128, "mean_from_the_stack_with_no_layer": 0.073}, "r2SCAN": {"vacuum_step_hafnia_less_silica_eV": -1.38, "slab_gap_eV": 3.105, "highest_filled_state_shares": {"O": 0.93, "Si": 0.04, "Hf": 0.0, "Pa": 0.02, "Dy": 0.01}, "lowest_empty_state_shares": {"O": 0.13, "Si": 0.0, "Hf": 0.0, "Pa": 0.86, "Dy": 0.01}, "threshold_shift_V": -0.14, "largest_force_left_eV_per_angstrom": 0.11, "dopants": {"Dy": {"effective_coordination_number": 5.39, "oxygen_bond_angstrom": 2.261, "share_of_its_oxygens_on_Si": 0.5, "share_of_its_oxygens_on_Hf": 0.25}, "Pa": {"effective_coordination_number": 4.76, "oxygen_bond_angstrom": 2.148, "share_of_its_oxygens_on_Si": 0.3, "share_of_its_oxygens_on_Hf": 0.45}}, "Si_O_Si_bridges": 43, "oxygens_on_one_Si": 10, "O_O_bonds": 0}, "structure_from_the_learned_potentials": {"cell_angstrom": [10.5, 10.5, 30.0], "elements": "O Si O Si O O O Si O O Si Si O O Si Si O Si O Si O O O O O O Si O O Si Si O Si O O O O O O O O O Si O Si Si Si Si O O O O O O O O Si Si O O O O Si Si O O Si O O O O Si O O Hf O Hf O O O O O O O Hf Hf O Hf O O O O O O O O O O O Hf O Hf O O O Hf Hf O Hf O Hf O O O O Hf O O O O O Hf Hf Hf O Hf O Hf O O O O O Hf Hf O Hf Hf Hf O Hf O Hf O O O O O O O Pa O O Pa O O Pa Dy O O O Dy Dy O O Dy O Pa", "tags": "100110101110011100010110001110011100100000011001011110001000101100111110121121111111111222122111222222212111222122212121222111112221211222211122111111111111111111111111", "positions_angstrom": [[6.108, 0.304, 16.057], [8.084, 5.656, 6.832], [2.458, 1.23, 8.028], [1.098, 0.204, 12.588], [4.188, 6.276, 10.175], [4.621, 7.228, 5.737], [2.292, 2.813, 10.166], [8.967, 0.831, 7.417], [4.141, 7.934, 12.217], [6.217, 9.099, 11.287], [2.701, 2.436, 11.728], [7.81, 8.662, 7.034], [7.625, 8.585, 8.667], [8.335, 6.913, 10.808], [3.348, 6.695, 11.524], [6.915, 9.435, 9.872], [8.011, 5.58, 8.461], [2.859, 3.557, 5.999], [8.404, 7.239, 6.505], [8.251, 6.876, 12.449], [5.014, 1.647, 7.475], [9.42, 7.837, 12.989], [1.902, 3.18, 12.894], [6.356, 9.006, 6.402], [0.539, 3.223, 8.197], [4.599, 8.04, 8.201], [5.834, 2.514, 11.466], [9.096, 4.489, 10.477], [5.12, 8.425, 16.719], [5.016, 5.669, 6.151], [3.93, 6.607, 8.627], [6.54, 1.341, 12.284], [1.264, 7.37, 9.477], [8.434, 1.988, 17.562], [9.648, 1.973, 6.468], [4.716, 5.544, 7.729], [0.122, 10.439, 11.293], [10.43, 6.488, 9.185], [6.643, 5.344, 6.067], [5.637, 10.237, 8.99], [2.336, 6.854, 8.385], [2.965, 3.714, 7.611], [6.07, 1.26, 8.622], [6.672, 3.919, 11.647], [5.607, 8.392, 12.656], [10.417, 3.417, 6.678], [4.815, 8.59, 6.671], [10.262, 8.632, 14.157], [9.85, 0.458, 8.711], [8.448, 9.916, 10.476], [0.024, 2.547, 18.996], [3.224, 5.543, 12.56], [1.876, 7.186, 10.96], [3.967, 4.629, 5.404], [7.546, 1.38, 7.975], [0.984, 8.976, 9.276], [5.072, 9.66, 15.604], [3.644, 0.997, 6.886], [3.87, 9.921, 6.456], [9.304, 4.615, 6.447], [2.47, 0.809, 12.003], [1.226, 3.705, 5.696], [8.994, 5.901, 9.699], [8.264, 4.112, 11.815], [8.76, 9.914, 6.629], [3.258, 1.998, 5.64], [10.14, 9.915, 9.867], [5.464, 9.216, 14.048], [5.923, 2.244, 9.863], [9.234, 4.398, 16.524], [0.16, 1.252, 13.365], [2.073, 2.758, 8.563], [1.662, 7.731, 20.875], [3.346, 9.038, 22.774], [8.991, 3.826, 18.436], [8.637, 7.599, 20.889], [1.594, 7.924, 23.059], [8.53, 5.326, 12.906], [3.348, 2.331, 18.921], [2.63, 5.987, 16.194], [1.672, 2.442, 20.928], [0.232, 5.11, 18.607], [5.196, 5.206, 20.619], [1.685, 5.166, 20.702], [3.358, 1.006, 20.463], [3.406, 6.329, 20.47], [5.084, 2.456, 20.947], [10.345, 0.011, 24.162], [8.594, 4.108, 24.588], [5.092, 4.108, 24.596], [6.955, 9.904, 19.337], [8.596, 1.303, 24.537], [1.597, 9.362, 24.586], [8.93, 5.073, 20.395], [6.759, 7.313, 18.949], [1.572, 10.432, 20.487], [10.344, 9.038, 22.773], [8.593, 9.36, 24.588], [5.094, 6.551, 24.538], [3.346, 5.258, 24.164], [10.342, 1.261, 22.578], [3.346, 0.008, 24.165], [1.591, 6.552, 24.531], [6.048, 1.924, 18.644], [1.59, 1.304, 24.535], [10.38, 1.237, 20.49], [0.022, 6.326, 20.395], [0.447, 1.639, 15.872], [6.845, 0.009, 24.164], [3.347, 3.788, 22.773], [8.593, 2.673, 23.062], [8.505, 2.076, 20.852], [6.84, 3.789, 22.775], [3.346, 1.262, 22.582], [5.095, 9.359, 24.592], [1.753, 3.727, 19.17], [6.839, 6.512, 22.582], [3.492, 10.144, 18.811], [6.842, 9.04, 22.772], [0.113, 7.755, 15.423], [10.344, 6.511, 22.578], [8.593, 7.924, 23.062], [6.843, 5.257, 24.166], [1.7, 9.005, 19.078], [7.073, 4.408, 19.031], [8.5, 8.619, 19.072], [4.949, 7.772, 20.914], [5.122, 8.921, 19.277], [1.597, 4.11, 24.588], [3.346, 6.512, 22.581], [5.098, 1.302, 24.54], [3.807, 2.532, 15.4], [8.596, 6.55, 24.532], [5.113, 3.692, 19.157], [7.083, 5.986, 20.453], [10.346, 3.786, 22.773], [5.094, 7.921, 23.063], [1.596, 2.673, 23.061], [10.345, 5.258, 24.161], [3.444, 4.982, 18.851], [6.677, 1.144, 20.373], [1.057, 10.206, 17.533], [5.094, 2.671, 23.065], [6.843, 1.263, 22.58], [0.772, 4.739, 14.671], [8.363, 1.946, 14.884], [9.578, 10.268, 19.451], [9.238, 9.86, 14.552], [3.544, 10.266, 15.724], [1.864, 3.35, 17.134], [4.565, 6.19, 16.817], [5.036, 10.397, 20.765], [5.3, 4.118, 17.162], [9.526, 0.269, 16.671], [4.971, 5.665, 15.012], [8.556, 9.069, 17.131], [2.64, 1.464, 16.636], [6.51, 2.303, 16.419], [3.351, 7.618, 18.829], [4.292, 2.749, 11.893], [1.091, 9.324, 13.448], [8.466, 0.665, 12.804], [0.449, 5.957, 16.504], [10.478, 7.711, 18.823], [6.771, 7.279, 12.943], [3.049, 4.475, 14.309], [8.971, 2.823, 12.432], [10.061, 3.15, 14.474]]}, "structure_after_r2SCAN": {"cell_angstrom": [10.5, 10.5, 30.0], "elements": "O Si O Si O O O Si O O Si Si O O Si Si O Si O Si O O O O O O Si O O Si Si O Si O O O O O O O O O Si O Si Si Si Si O O O O O O O O Si Si O O O O Si Si O O Si O O O O Si O O Hf O Hf O O O O O O O Hf Hf O Hf O O O O O O O O O O O Hf O Hf O O O Hf Hf O Hf O Hf O O O O Hf O O O O O Hf Hf Hf O Hf O Hf O O O O O Hf Hf O Hf Hf Hf O Hf O Hf O O O O O O O Pa O O Pa O O Pa Dy O O O Dy Dy O O Dy O Pa", "tags": "100110101110011100010110001110011100100000011001011110001000101100111110121121111111111222122111222222212111222122212121222111112221211222211122111111111111111111111111", "positions_angstrom": [[6.641, 0.265, 15.79], [8.084, 5.656, 6.832], [2.458, 1.23, 8.028], [1.278, 0.11, 12.407], [4.225, 6.284, 10.166], [4.621, 7.228, 5.737], [2.369, 2.836, 10.162], [8.967, 0.831, 7.417], [4.235, 7.764, 12.335], [6.207, 8.913, 11.182], [2.861, 2.372, 11.67], [7.81, 8.662, 7.034], [7.625, 8.585, 8.667], [8.366, 6.824, 10.777], [3.381, 6.631, 11.525], [6.92, 9.42, 9.854], [8.011, 5.58, 8.461], [2.859, 3.557, 5.999], [8.404, 7.239, 6.505], [8.389, 6.768, 12.402], [5.014, 1.647, 7.475], [9.573, 7.751, 12.857], [2.093, 3.023, 12.927], [6.356, 9.006, 6.402], [0.539, 3.223, 8.197], [4.599, 8.04, 8.201], [5.979, 2.444, 11.47], [9.186, 4.41, 10.398], [5.705, 8.407, 16.578], [5.016, 5.669, 6.151], [3.93, 6.607, 8.627], [6.708, 1.253, 12.229], [1.273, 7.365, 9.486], [8.909, 1.83, 17.448], [9.648, 1.973, 6.468], [4.716, 5.544, 7.729], [0.147, 10.469, 11.229], [10.43, 6.488, 9.185], [6.643, 5.344, 6.067], [5.637, 10.237, 8.99], [2.336, 6.854, 8.385], [2.965, 3.714, 7.611], [6.07, 1.26, 8.622], [6.842, 3.824, 11.692], [5.745, 8.229, 12.59], [10.417, 3.417, 6.678], [4.815, 8.59, 6.671], [10.52, 8.518, 13.95], [9.85, 0.458, 8.711], [8.465, 9.868, 10.485], [0.681, 2.363, 18.63], [3.222, 5.389, 12.45], [1.924, 7.181, 10.959], [3.967, 4.629, 5.404], [7.546, 1.38, 7.975], [0.984, 8.976, 9.276], [5.575, 9.624, 15.452], [3.644, 0.997, 6.886], [3.87, 9.921, 6.456], [9.304, 4.615, 6.447], [2.632, 0.734, 11.803], [1.226, 3.705, 5.696], [9.027, 5.844, 9.67], [8.44, 4.016, 11.778], [8.76, 9.914, 6.629], [3.258, 1.998, 5.64], [10.123, 9.888, 9.84], [5.81, 9.168, 13.895], [5.959, 2.246, 9.862], [9.685, 4.263, 16.375], [0.425, 1.153, 13.268], [2.073, 2.758, 8.563], [2.264, 7.641, 20.54], [3.976, 8.939, 22.447], [9.551, 3.644, 18.266], [9.274, 7.477, 20.585], [2.224, 7.825, 22.733], [8.741, 5.231, 12.857], [3.902, 2.249, 18.593], [3.031, 5.986, 16.054], [2.282, 2.35, 20.608], [0.78, 4.952, 18.385], [5.763, 5.118, 20.336], [2.299, 5.072, 20.411], [3.97, 0.916, 20.144], [4.002, 6.257, 20.163], [5.688, 2.367, 20.627], [10.975, -0.088, 23.836], [9.223, 4.009, 24.262], [5.722, 4.009, 24.269], [7.589, 9.802, 19.068], [9.226, 1.203, 24.21], [2.227, 9.263, 24.259], [9.525, 4.955, 20.154], [7.382, 7.178, 18.664], [2.19, 10.332, 20.188], [10.974, 8.939, 22.446], [9.223, 9.261, 24.261], [5.724, 6.452, 24.212], [3.976, 5.159, 23.838], [10.971, 1.162, 22.251], [3.976, -0.092, 23.838], [2.221, 6.453, 24.204], [6.504, 1.808, 18.308], [2.22, 1.205, 24.208], [11.011, 1.11, 20.169], [0.617, 6.214, 20.102], [0.966, 1.616, 15.672], [7.475, -0.09, 23.838], [3.977, 3.689, 22.447], [9.223, 2.574, 22.736], [9.14, 1.996, 20.49], [7.47, 3.69, 22.448], [3.976, 1.162, 22.256], [5.725, 9.26, 24.265], [2.331, 3.657, 18.866], [7.469, 6.413, 22.256], [4.066, 10.05, 18.514], [7.472, 8.941, 22.446], [0.471, 7.65, 15.177], [10.974, 6.411, 22.251], [9.223, 7.825, 22.735], [7.473, 5.158, 23.84], [2.283, 8.926, 18.756], [7.652, 4.19, 18.887], [9.099, 8.482, 18.776], [5.555, 7.69, 20.584], [5.741, 8.851, 18.951], [2.227, 4.011, 24.261], [3.976, 6.412, 22.254], [5.728, 1.203, 24.214], [4.448, 2.433, 15.252], [9.226, 6.45, 24.205], [5.671, 3.621, 18.872], [7.673, 5.86, 20.175], [10.975, 3.687, 22.446], [5.724, 7.822, 22.737], [2.226, 2.573, 22.734], [10.975, 5.159, 23.835], [4.024, 4.913, 18.54], [7.288, 1.083, 20.01], [1.616, 10.148, 17.242], [5.723, 2.572, 22.738], [7.473, 1.164, 22.254], [1.14, 4.735, 14.532], [8.841, 1.857, 14.804], [10.218, 10.114, 19.156], [9.578, 9.776, 14.402], [4.042, 10.19, 15.561], [2.468, 3.352, 16.801], [4.981, 6.167, 16.611], [5.659, 10.33, 20.418], [5.96, 4.21, 16.932], [10.048, 0.239, 16.466], [5.237, 5.636, 14.779], [9.138, 9.002, 16.877], [3.174, 1.402, 16.422], [7.019, 2.288, 16.168], [3.956, 7.518, 18.494], [4.436, 2.7, 11.918], [1.322, 9.181, 13.161], [8.68, 0.612, 12.774], [0.843, 5.928, 16.341], [11.084, 7.553, 18.467], [6.908, 7.128, 12.898], [3.392, 4.392, 14.263], [9.213, 2.742, 12.344], [10.526, 3.09, 14.261]]}, "notes_on_the_results": {"known_limit": "Where our DFT code holds a lanthanide's 4f shell in the core, it uses pslibrary's PAW files with an added f projector. That projector was set by agreement with VASP, so a repeat in VASP isn't wholly independent. "}, "run_times": ["melt and quench of 2 cells with the learned potential PET-MAD, 64 runs (168 atoms): 2,068 to 5,717 s each on 4 vCPUs (AMD EPYC, Intel Xeon).", "r²SCAN relaxation in our DFT code, 128 runs (168 atoms): 324 to 1,745 s each on 16 vCPUs (AMD EPYC, Intel Xeon).", "HSE06 single point in our DFT code, 4 runs (168 atoms): 558 to 1,203 s each on 16 vCPUs (AMD EPYC, Intel Xeon)."]}